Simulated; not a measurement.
{"formula": "CdS", "space_group": "F-43m", "property": "relaxed structure and formation energy", "method": {"name": "r²SCAN", "program": "dft", "known_error": "On compounds other than oxides and halides in our tests, it missed measured formation enthalpies by 0.06 eV per atom and volumes by 1.6% on average. Its competing phases and elements may have used one too. Put on one zero, their energies agreed within 0.13 meV per atom in nine of ten, but about one magnetic run in fifty ended in another state."}, "notes": ["A learned potential took the relaxation's first steps, and DFT finished it. No distortion of lower symmetry was looked for, except any that an order of spins or orbitals brings, so the crystal may be unstable against one.", "The hull is built from a list of measured and predicted phases of these elements, in the same method. Most of those were relaxed by a learned potential and then loosely by DFT, which in a few left the potential's cell as it was.", "The formation energy is relative to hcp Cd and orthorhombic S₈.", "The gap in r²SCAN is typically 20 to 30% too narrow, by our tests."], "structure": {"cell": {"a": 5.878}, "sites": [["Cd", "4a", 0, 0, 0], ["S", "4c", 0.25, 0.25, 0.25]], "relaxed_in": "r²SCAN", "before_relaxation": {"source": "a measured one from the Crystallography Open Database", "space_group": "F-43m", "cell": {"a": 5.81}, "sites": [["Cd", "4a", 0, 0, 0], ["S", "4c", 0.25, 0.25, 0.25]]}}, "values": {"formation_energy_eV_per_atom": -0.807, "energy_above_hull_meV_per_atom": 0, "cohesive_energy_eV_per_atom": 2.82, "band_gap_eV": 1.54, "gap_is_direct": true, "least_direct_gap_eV": 1.54, "density_g_per_cm3": 4.72, "volume_Å3_per_atom": 25.39, "magnetic_order": "none", "dimensions_of_bonding": 3, "is_polar": false, "nearest_neighbours_Å": {"Cd–S": 2.55}, "neighbours": {"Cd": "4 S at 2.55 Å [CdS₄ tetrahedron]", "S": "4 Cd at 2.55 Å"}, "lowest_mixture_of_other_formulas": [{"formula": "CdS2", "space_group": "Pa-3", "share_of_atoms": 0.5, "formation_energy_eV_per_atom": -0.489, "structure_is_from": "the Materials Project"}, {"formula": "Cd2S", "space_group": "P3m1", "share_of_atoms": 0.5, "formation_energy_eV_per_atom": -0.297, "structure_is_from": "the Materials Project"}], "energy_above_that_mixture_meV_per_atom": -414}, "measured": ["Measured at an unlisted temperature: a = 5.810 Å (Angewandte Chemie (German Edition) 46, 538, 1933; COD 1011251). Cells that old were often given in kX units, and so may be 0.2% too short. The relaxed volume is 3.5% larger.", "The measured enthalpy of formation is −0.765 ± 0.022 eV per atom, at 298 K, by oxide melt solution calorimetry, taken here to be of the form with space group F-43m (Deore and Navrotsky, American Mineralogist, 2006).", "The measured band gap is 2.5 eV, at an unstated temperature, taken here to be of the form with space group F-43m (quoted by Jana and Śmiga, arXiv:2611.38481, 2026).", "A measured enthalpy of formation is usually for about 298 K, and from the elements in their standard states. It includes zero-point motion and the heat that the compound and its elements take up from 0 K, which a calculated formation energy leaves out.", "A measured gap includes the effects of vibrations and of spin–orbit coupling, which usually narrow it, and an optical one is lower again by the exciton's binding. Where the gap is indirect, a value that isn't said to be direct or indirect may be the lowest direct gap.", "Measured: band gap 2.37 eV (zincblende).", "Measured: band gap 2.42 eV (sphalerite, 298 K).", "Measured: band gap 2.5 eV.", "Measured on CdS (P63mc): cohesive energy 538 kJ/mol (heats of formation).", "Measured on CdS (P63mc): cohesive energy 132 kcal/mol.", "Measured on CdS (P63mc): cohesive energy 132 kcal/mol, or 2.86 eV per atom.", "Measured: density 4.82 g/cm³ (cubic).", "Measured: formation enthalpy -148 kJ/mol (give or take 0.022, at 298 K, by oxide melt solution calorimetry).", "Measured: volume 24.81 Å³/atom (diffraction)."], "notes_on_the_results": {"notes": ["Through its 4 S, Cd shares corners with 12 Cd (Cd–S–Cd 109°).", "Another structure of this formula, a measured one (COD 1011054) in space group P6_3mc, lies 3 meV per atom below the crystal, which counts as a tie, and has nearly the same volume.", "The relaxed crystal is itself among the listed phases, one from the Materials Project, and the Materials Project or the COD lists a sample in its space group.", "No moments survive from a start with parallel spins.", "The band gap is direct, at Γ."]}, "run_times": {"relaxation_and_ground_state": ["r²SCAN single point, 2 runs (2 atoms): 3 s (6×6×6 k-mesh, spin-polarised) and 3 s (9×9×9 k-mesh) on 4 vCPUs (Intel Xeon 6975P-C).", "r²SCAN relaxation (2 atoms, 6×6×6 k-mesh, 4 steps): 3 s on 4 vCPUs (Intel Xeon 6975P-C).", "r²SCAN single point with band energies, 2 runs (2 atoms, 6×6×6 k-mesh): 3 s (bands at 2 k-points) and 4 s (bands at 45 k-points) on 4 vCPUs (AMD EPYC).", "Together these used 64 vCPU-seconds."]}}